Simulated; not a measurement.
{"formula": "Ca8Pt2Zn", "space_group": "Cm", "property": "electric field gradients and quadrupole couplings", "method": {"name": "r²SCAN", "program": "dft", "known_error": "These runs use's own PAW data, which differ from the ground state's."}, "notes": ["The gradients are for atoms at rest. Vzz is the tensor's principal value of largest size. A coupling is the size of eQVzz/h, for the isotope's tabulated quadrupole moment Q (Stone, IAEA, INDC(NDS)-0833, 2021). A site's number counts its element's sites in the structure's order.", "Spin–orbit coupling is left out, which can move the gradients at and beside Pt. In our tests it moved some heavy elements' by next to nothing, and Bi's in Bi₂Se₃ by over half.", "We haven't compared a gradient at Pt with measurement, so the known error doesn't cover it."], "caution": "Some of these results are doubtful; see the notes after them.", "values": {"sites": {"Ca1": {"Vzz_1e21_V_per_m2": 2.42, "asymmetry": 0.11, "isotope": "43Ca", "quadrupole_coupling_size_MHz": 2.39, "highest_NQR_line_MHz": 0.511}, "Ca2": {"Vzz_1e21_V_per_m2": 2.82, "asymmetry": 0.1, "isotope": "43Ca", "quadrupole_coupling_size_MHz": 2.78, "highest_NQR_line_MHz": 0.595}, "Ca3": {"Vzz_1e21_V_per_m2": -3.18, "asymmetry": 0.67, "isotope": "43Ca", "quadrupole_coupling_size_MHz": 3.14, "highest_NQR_line_MHz": 0.64}, "Ca4": {"Vzz_1e21_V_per_m2": -1.96, "asymmetry": 0.34, "isotope": "43Ca", "quadrupole_coupling_size_MHz": 1.93, "highest_NQR_line_MHz": 0.409}, "Ca5": {"Vzz_1e21_V_per_m2": 2.72, "asymmetry": 0.55, "isotope": "43Ca", "quadrupole_coupling_size_MHz": 2.68, "highest_NQR_line_MHz": 0.557}, "Pt": {"Vzz_1e21_V_per_m2": -9.32, "asymmetry": 0.15, "Vzz_axis": "at 77° to its shortest bond (to Ca)"}, "Zn": {"Vzz_1e21_V_per_m2": -2.28, "asymmetry": 0.8, "isotope": "67Zn", "quadrupole_coupling_size_MHz": 6.73, "highest_NQR_line_MHz": 1.84}}}, "structure": {"cell": {"a": 9.02, "b": 13.171, "c": 5.861, "beta": 104.03}, "sites": [["Ca", "2a", 0, 0, 0], ["Ca", "2a", 0.2509, 0, 0.5964], ["Ca", "4b", 0.123, 0.261, 0.7958], ["Ca", "4b", 0.3211, 0.3663, 0.3807], ["Ca", "4b", 0.4266, 0.1343, 0.2057], ["Pt", "4b", 0.1248, 0.1854, 0.2984], ["Zn", "2a", 0.6255, 0, 0.8826]], "relaxed_in": "r²SCAN", "starting_structure": "a calculated one from the Alexandria database"}, "ground_state": {"method": "r²SCAN", "program": "dft", "energy_above_hull_meV_per_atom": 65, "magnetic_order": "none"}, "notes_on_the_results": {"notes": ["By Löwdin's projections in the DFT code, Pt's d orbitals hold 9.20 electrons, and dxy + dx²−y² − (dxz + dyz)/2 − dz² is −0.02, with z along the axis of Vzz. These counts move charge from anions to cations, so they compare only between sites with like neighbours, and to about 0.03 electron. A positive imbalance makes Vzz more positive, but uneven p orbitals, which aren't counted, often outweigh it.", "The gradient at Pt is what is left of large parts that cancel.", "At Ca1, Ca2, Ca3, Ca4, Ca5 and Zn, a coarser mesh of k-points may change the gradient by up to a quarter, or by 0.04 × 10²¹ V/m² where it is small.", "Where the asymmetry is near 1, Vzz's sign and axis say little."]}, "run_times": {"this_property": ["r²SCAN single point with electric field gradients (11 atoms, 640 k-points): 4.2 min on 4 vCPUs (Intel Xeon).", "r²SCAN single point with electric field gradients on a coarser k-mesh as a check (11 atoms, 324 k-points): 2.1 min on 4 vCPUs (Intel Xeon).", "r²SCAN single point (11 atoms, 324 k-points): 35 s on 16 vCPUs (AMD EPYC).", "Together these used 35 vCPU-minutes."]}}